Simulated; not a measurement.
{"formula": "Hf2ZrNiPd3As4", "space_group": "Pm", "property": "relaxed structure and formation energy", "method": {"name": "r²SCAN", "program": "dft", "known_error": "On compounds other than oxides and halides in our tests, it missed measured formation enthalpies by 0.06 eV per atom and volumes by 1.6% on average. Its competing phases and elements may have used any of our builds. Put on one zero, their energies agreed within 0.13 meV per atom in nine of ten, but about one magnetic run in fifty ended in another state."}, "notes": ["A learned potential took the relaxation's first steps, and DFT finished it. No distortion of lower symmetry was looked for, except any that an order of spins or orbitals brings, so the crystal may be unstable against one.", "The values with spin–orbit coupling rest on a further run, with no atom moved. All the others leave it out.", "The hull is built from a list of measured and predicted phases of these elements, in the same method. Most of those were relaxed by a learned potential and then loosely by DFT, which in a few left the potential's cell as it was.", "In our tests the cohesive energies of 22 transition metals missed by 0.4 eV per atom on average, and a compound carries its elements' errors in proportion.", "The states at the Fermi level are averaged over about 0.1 eV.", "A label such as Hf1 counts that element's sites, in the structure's order.", "The formation energy is relative to hcp Hf, ω-Zr (lower in r²SCAN than its usual form), ferromagnetic fcc Ni, fcc Pd (ferromagnetic in r²SCAN, unlike the real metal; the moments lower that metal by about 10 meV per Pd atom) and black As (not its usual form).", "Our list of phases has no other structure of this formula, so none was compared."], "values": {"formation_energy_eV_per_atom": -0.848, "energy_above_hull_meV_per_atom": 21, "cohesive_energy_eV_per_atom": 5.11, "band_gap_eV": 0.0, "states_at_fermi_level_per_eV_per_atom": 0.1, "unenhanced_sommerfeld_coefficient_mJ_per_K2_per_mol_of_atoms": 0.24, "density_g_per_cm3": 9.72, "volume_Å3_per_atom": 17.48, "magnetic_order": "none", "formation_energy_with_spin_orbit_eV_per_atom": -0.845, "band_gap_with_spin_orbit_eV": 0.0, "states_at_fermi_level_with_spin_orbit_per_eV_per_atom": 0.1, "dimensions_of_bonding": 3, "is_polar": true, "nearest_neighbours_Å": {"Ni–As": 2.35, "Pd–As": 2.48, "Zr–As": 2.68, "Hf–As": 2.71}, "neighbours": {"Hf1": "5 As (2 at 2.76, 1 at 2.78 and 2 at 2.84 Å), 5 Pd (1 at 2.92, 2 at 3.01 and 2 at 3.02 Å), 1 Ni at 3.05 Å, 2 Zr at 3.43 and 3.47 Å and 2 Hf at 3.44 Å", "Hf2": "5 As (1 at 2.71, 2 at 2.77 and 2 at 2.83 Å), 4 Pd (2 at 2.90, 1 at 2.91 and 1 at 3.16 Å), 2 Ni at 3.02 Å and 2 Hf at 3.44 Å [1 more As at 3.78 Å]", "Zr": "5 As (1 at 2.68, 2 at 2.70 and 2 at 2.88 Å), 1 Ni at 2.94 Å, 5 Pd (2 at 2.96, 2 at 3.04 and 1 at 3.24 Å) and 2 Hf at 3.43 and 3.47 Å", "Ni": "4 As (1 at 2.35, 2 at 2.38 and 1 at 2.65 Å), 2 Pd at 2.86 Å, 1 Zr at 2.94 Å and 3 Hf (2 at 3.02 and 1 at 3.05 Å) [NiAs₄ tetrahedron, uneven bonds, angles 87 to 118°]", "Pd1": "4 As (1 at 2.49, 2 at 2.54 and 1 at 2.74 Å), 2 Pd at 2.79 Å, 3 Hf (2 at 2.90 and 1 at 2.92 Å) and 1 Zr at 3.24 Å [PdAs₄ tetrahedron, uneven bonds, angles 98 to 118°]", "Pd2": "4 As (1 at 2.54, 2 at 2.65 and 1 at 2.69 Å), 2 Pd at 2.79 Å, 3 Hf (1 at 2.91 and 2 at 3.01 Å) and 2 Zr at 2.96 Å [PdAs₄ tetrahedron, angles 94 to 119°]", "Pd3": "4 As (2 at 2.48, 1 at 2.54 and 1 at 2.58 Å), 2 Ni at 2.86 Å, 3 Hf (2 at 3.02 and 1 at 3.16 Å) and 2 Zr at 3.04 Å [PdAs₄ tetrahedron, angles 96 to 118°]", "As1": "1 Ni at 2.35 Å, 3 Pd (2 at 2.65 and 1 at 2.74 Å), 1 Zr at 2.68 Å and 2 Hf at 2.83 Å", "As2": "3 Pd (2 at 2.48 and 1 at 2.49 Å), 1 Ni at 2.65 Å and 3 Hf (2 at 2.77 and 1 at 2.78 Å)", "As3": "2 Ni at 2.38 Å, 2 Pd at 2.54 and 2.58 Å, 3 Hf (1 at 2.71 and 2 at 2.76 Å) and 2 Zr at 2.88 Å", "As4": "4 Pd (3 at 2.54 and 1 at 2.69 Å), 2 Zr at 2.70 Å and 2 Hf at 2.84 Å"}, "shortest_distances_of_other_pairs_Å": {"Zr–Zr": 3.89, "Ni–Ni": 3.89}, "lowest_mixture_of_other_formulas": [{"formula": "Hf3Pd4As4", "space_group": "Pm", "share_of_atoms": 0.651, "formation_energy_eV_per_atom": -0.847, "structure_is_from": "OQMD"}, {"formula": "Zr2Ni3As3", "space_group": "Pnma", "share_of_atoms": 0.242, "formation_energy_eV_per_atom": -0.861, "structure_is_from": "OQMD"}, {"formula": "Zr3Pd4As4", "space_group": "Pm", "share_of_atoms": 0.064, "formation_energy_eV_per_atom": -0.934, "structure_is_from": "OQMD"}, {"formula": "ZrAs", "space_group": "P6_3/mmc", "share_of_atoms": 0.026, "formation_energy_eV_per_atom": -1.332, "structure_is_from": "the Materials Project"}, {"formula": "HfPd3", "space_group": "P6_3/mmc", "share_of_atoms": 0.017, "formation_energy_eV_per_atom": -0.881, "structure_is_from": "the Materials Project"}], "energy_above_that_mixture_meV_per_atom": 21}, "structure": {"cell": {"a": 6.553, "b": 3.885, "c": 7.553, "beta": 90.31}, "sites": [["Hf", "1a", 0, 0, 0], ["Hf", "1b", 0.071, 0.5, 0.3709], ["Zr", "1a", 0.5022, 0, 0.8554], ["Ni", "1a", 0.3832, 0, 0.2298], ["Pd", "1a", 0.9145, 0, 0.6199], ["Pd", "1b", 0.1855, 0.5, 0.7433], ["Pd", "1b", 0.679, 0.5, 0.1261], ["As", "1a", 0.3214, 0, 0.5364], ["As", "1a", 0.7775, 0, 0.3117], ["As", "1b", 0.2901, 0.5, 0.0674], ["As", "1b", 0.7803, 0.5, 0.8016]], "relaxed_in": "r²SCAN", "before_relaxation": {"source": "a calculated one from the Open Quantum Materials Database", "space_group": "Pm", "cell": {"a": 6.563, "b": 3.913, "c": 7.615, "beta": 90.28}, "sites": [["Hf", "1a", 0, 0, 0], ["Hf", "1b", 0.0717, 0.5, 0.3717], ["Zr", "1a", 0.5026, 0, 0.8581], ["Ni", "1a", 0.3848, 0, 0.2314], ["Pd", "1a", 0.9133, 0, 0.6194], ["Pd", "1b", 0.1847, 0.5, 0.7433], ["Pd", "1b", 0.682, 0.5, 0.1253], ["As", "1a", 0.3242, 0, 0.5381], ["As", "1a", 0.7771, 0, 0.3127], ["As", "1b", 0.2898, 0.5, 0.0675], ["As", "1b", 0.7807, 0.5, 0.8002]]}}, "notes_on_the_results": {"notes": ["Through its 5 As, Hf1 shares edges with 4 Hf, 2 Zr, 1 Ni and 5 Pd, and corners with 4 Zr, 3 Ni and 5 Pd. Through its 5 As, Hf2 shares edges with 4 Hf, 2 Ni and 4 Pd, and corners with 4 Zr, 2 Ni and 6 Pd. Through its 5 As, Zr shares edges with 2 Hf, 2 Zr, 1 Ni and 5 Pd, and corners with 8 Hf, 3 Ni and 5 Pd. Through its 4 As, Ni shares edges with 3 Hf, 1 Zr and 2 Pd, and corners with 5 Hf, 3 Zr, 2 Ni (Ni–As–Ni 110°) and 6 Pd. Through its 4 As, Pd1 shares edges with 3 Hf, 1 Zr and 2 Pd, and corners with 3 Hf, 3 Zr, 2 Ni and 6 Pd (Pd–As–Pd 100 to 128°). Through its 4 As, Pd2 shares edges with 3 Hf, 2 Zr and 2 Pd, and corners with 3 Hf, 2 Zr, 4 Ni and 4 Pd (Pd–As–Pd 94 to 115°). Through its 4 As, Pd3 shares edges with 3 Hf, 2 Zr and 2 Ni, and corners with 5 Hf and 8 Pd (Pd–As–Pd 103 to 128°).", "No lower state came from starting with parallel or opposed spins.", "It has no gap, as the valence and conduction bands overlap, by at least 0.31 eV.", "With spin–orbit coupling it has no gap, as the valence and conduction bands overlap by at least 0.29 eV. Without it there is none, as they overlap by at least 0.31 eV. The two overlaps come from different k-points, so a change in them needn't all be the coupling's."]}, "run_times": {"relaxation_and_ground_state": ["The learned potential PET-OMat, first guess at the structure, which DFT may not use (11 atoms): 9 s on 4 vCPUs (AMD EPYC).", "r²SCAN single point, 5 runs (11 atoms): from 36 s (168 k-points, light settings) to 42 s (54 k-points, spin-polarised) on 4 vCPUs (Intel Xeon), summing to 3.1 min.", "r²SCAN single point, 8 runs: from 19 s (11 atoms, 168 k-points, spin-polarised, light settings) to 73 s (22 atoms, 90 k-points, spin-polarised, light settings) on 16 vCPUs (Intel Xeon), summing to 5.8 min.", "r²SCAN relaxation (11 atoms, 210 k-points, 6 steps): 39 s on 16 vCPUs (Intel Xeon).", "r²SCAN single point with band energies, 4 runs (11 atoms, 240 k-points): from 29 s (bands at 34 k-points) to 2.0 min (bands at 1,081 k-points) on 16 vCPUs (Intel Xeon), summing to 3.9 min.", "r²SCAN single point with density of states (11 atoms, 96 k-points, 768-point k-mesh for the density of states): 24 s on 16 vCPUs (Intel Xeon).", "r²SCAN+SOC single point with density of states (11 atoms, 96 k-points, 768-point k-mesh for the density of states): 3.7 min on 16 vCPUs (Intel Xeon).", "r²SCAN+SOC single point with band energies (11 atoms, 96 k-points, bands at 16 k-points): 33 s on 16 vCPUs (Intel Xeon).", "Together these used 4.2 vCPU-hours."]}}